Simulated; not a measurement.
{"formula": "Na3PS4", "space_group": "P-42_1c", "property": "the optical frequencies, with the atoms that move in each", "method": {"name": "lattice dynamics at Γ, starting from the crystal as relaxed in LAK", "program": "VASP 6.6.1", "run_in": "LAK", "as_run": ["VASP calculated the vibrations at Γ from displacements in LAK, for the relaxed crystal."], "in_general": "The harmonic frequencies at the zone centre of the primitive cell are calculated in the ground state's own method and magnetic order, for a metal or an insulator. They leave out the longitudinal shift, anharmonicity and the rest of the zone, so they can't show that a crystal is stable. Against 15 or more crystals' measurements, r²SCAN's and HSE06's highest frequency was typically 2 or 3% off, more if soft. Our DFT code gives the force constants, or VASP the forces on displaced atoms, from which our own scripts take them. The scripts impose the crystal's symmetry and the acoustic sum rule, and find the modes."}, "notes": ["VASP calculated the vibrations at Γ from displacements in LAK, for the relaxed crystal."], "values": {"lowest_optical_vibration_at_Γ_in_cm⁻¹": 24, "highest_vibration_at_Γ_without_the_longitudinal_shift_in_cm⁻¹": 568}, "structure": {"cell": {"a": 6.915, "c": 7.107}, "sites": [["Na", "2a", 0, 0, 0], ["Na", "4d", 0, 0.5, 0.0908], ["P", "2b", 0, 0, 0.5], ["S", "8e", 0.1503, 0.1921, 0.3352]], "relaxed_in": "LAK", "starting_structure": "a measured one from the Crystallography Open Database"}, "notes_on_the_results": {"notes": ["Optical vibrations at Γ in cm⁻¹, each with the element that has the largest share of its kinetic energy: 24 (×2, 65% Na), 75 (×2, 78% Na), 81 (94% Na), 91 (84% Na), 100 (×2, 67% S), 102 (53% S), 119 (×2, 60% S), 124 (×2, 62% S), 132 (56% S), 139 (95% S), 152 (×2, 86% Na), 154 (90% Na), 158 (×2, 86% Na), 166 (83% Na), 170 (54% Na), 173 (77% Na), 202 (×2, 75% Na), 206 (×2, 74% Na), 210 (99% S), 215 (98% S), 230 (100% S), 233 (97% S), 275 (88% S), 277 (83% S), 290 (×2, 81% S), 290 (×2, 87% S), 420 (100% S), 421 (100% S), 534 (62% P), 535 (×2, 63% P), 566 (65% P), 568 (×2, 65% P). In a polar crystal these are the transverse frequencies.", "Each element's frequency in cm⁻¹, if one of its atoms moved in every primitive cell, all in step, with the other atoms held, as a root mean square over sites and directions: Na 146, P 455 and S 271. The root mean square of all the frequencies at Γ, with the three acoustic ones as zero, is 266 cm⁻¹."]}, "run_times": {"this_calculation": ["VASP, LAK forces in one displaced cell for Γ phonons, 18 runs (16 atoms, 48 k-points): 1.7 to 6.2 min each on 16 vCPUs, summing to 42 min."]}}